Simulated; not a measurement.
{"formula": "MgRhAs", "space_group": "P4/nmm", "property": "Bader charges", "method": {"name": "r²SCAN, with Bader's analysis of the density", "program": "our DFT code", "known_error": "In our tests on over 100 crystals, our DFT code's and VASP's mean charges of an element differed by 0.01 e in the median, and by about 0.3 e at most, in perchlorates, where our DFT code's match a calculation with all the electrons."}, "notes": ["A Bader charge is not an oxidation state: in a salt it's usually smaller, and in an alloy it also counts how the atoms share the space.", "Our own script averages the atoms' charges, and gives any maximum of the density on a bond between two like atoms of a non-metal or metalloid to those atoms.", "Electrons between the atoms, as in an electride, count as an atom's unless the density has a maximum there."], "caution": "The crystal's structure or ground state is in some doubt; see the notes after the results.", "structure": {"origin_choice": 2, "cell": {"a": 4.071, "c": 6.099}, "sites": [["Mg", "2c", 0.25, 0.25, 0.3101], ["Rh", "2a", 0.75, 0.25, 0], ["As", "2c", 0.25, 0.25, 0.7479]], "relaxed_in": "r²SCAN", "starting_structure": "a calculated one from the Alexandria database"}, "values": {"mean_charges_e": {"Mg": 1.62, "Rh": -0.67, "As": -0.95}, "mean_basin_volumes_Å3": {"Mg": 6.1, "Rh": 18.5, "As": 26.0}}, "ground_state": {"method": "r²SCAN", "program": "our DFT code", "energy_above_hull_meV_per_atom": 108, "magnetic_order": "ferromagnetic", "kind_of_order_is_decided_in_this_method": false}, "notes_on_the_results": {"notes": ["The remaining notes are on the crystal's structure and ground state.", "The magnetic order is undecided, since the lowest states are too close to rank with confidence. DFT often gives a metal weak moments that the real one lacks, so this one's may not be real."]}, "run_times": {"this_property": ["Our DFT code, r²SCAN single point with Bader charges (6 atoms, 864 k-points, spin-polarised): 32 s on 4 vCPUs (AMD EPYC)."]}}